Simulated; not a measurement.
{"material": "amorphous N₅₅Si₃₀B₁₅ at 2.854 g/cm³", "nominal_atomic_percent": {"B": 15.0, "N": 55.0, "Si": 30.0}, "how_its_cells_were_made": "Learned potentials (NEPs) cooled 6 melts of about 100 atoms (starting temperature 5000 to 6100 K) at 11 to 200 K/ps, at the stated density. Of several coolings of each, the amorphous one of lowest energy was annealed by the learned potential PET-MAD. The amorphous ones were 6 from the NEP fitted to PBEsol. VASP, in r²SCAN+rVV10 without spin, then relaxed each glass's atoms at 0 K. Springs hindered gas molecules from forming while it was hot. The density is an input. So fast a quench leaves far more dangling bonds than a real film has, and the composition may really crystallise or unmix.", "cell": "Number 5 of 6. One cell's values scatter about the glass's.", "atoms_in_the_cell": {"B": 15, "N": 55, "Si": 30}, "structure": {"method": "A learned potential's quench, last relaxed in r²SCAN+rVV10 by our DFT code.", "cubic_cell_side_angstrom": 10.108, "positions_angstrom": {"B": [[9.7, 7.97, 1.33], [4.3, 3.85, 0.21], [4.58, 0.83, 3.98], [9.29, 4.46, 2.33], [6.45, 0.96, 2.98], [1.47, 9.16, 2.75], [9.2, 5.57, 7.3], [8.21, 7.76, 2.88], [2.14, 1.7, 7.4], [2.66, 2.0, 2.77], [0.19, 2.15, 3.39], [5.96, 3.35, 3.61], [1.42, 4.28, 3.6], [8.17, 1.36, 4.87], [7.62, 10.08, 6.85]], "N": [[6.54, 2.4, 2.69], [2.52, 0.55, 8.29], [3.41, 4.19, 1.35], [6.98, 8.93, 6.13], [5.2, 0.22, 2.78], [10.05, 5.24, 8.41], [0.81, 4.59, 4.98], [0.72, 8.15, 8.64], [3.7, 1.95, 3.76], [1.83, 6.11, 0.17], [0.64, 4.72, 2.37], [2.51, 1.29, 1.56], [9.18, 2.45, 8.37], [7.5, 1.5, 0.12], [0.96, 3.27, 0.19], [4.09, 4.37, 8.96], [2.83, 8.87, 0.24], [3.52, 6.78, 2.41], [2.89, 4.71, 4.03], [2.8, 5.81, 6.78], [8.43, 9.8, 8.07], [7.44, 6.7, 2.32], [8.89, 6.98, 6.94], [5.65, 4.7, 3.02], [5.37, 1.2, 7.93], [6.63, 5.82, 9.65], [8.3, 4.31, 1.19], [8.7, 4.36, 6.51], [0.95, 8.17, 1.83], [6.0, 3.33, 5.07], [8.69, 8.82, 1.96], [0.31, 0.5, 9.91], [9.28, 6.91, 0.43], [6.9, 6.04, 5.09], [4.78, 0.26, 0.01], [1.53, 2.69, 3.52], [3.81, 3.07, 6.4], [1.71, 7.31, 4.62], [4.98, 0.65, 5.36], [7.68, 1.39, 6.26], [4.43, 8.65, 7.45], [5.37, 5.86, 7.13], [9.54, 2.05, 4.72], [2.89, 9.25, 2.95], [5.59, 3.1, 0.25], [7.73, 0.55, 3.76], [6.44, 3.64, 7.49], [4.4, 7.79, 5.13], [8.78, 7.71, 4.26], [8.55, 4.46, 3.61], [9.85, 1.58, 2.18], [1.89, 1.45, 5.95], [0.07, 9.27, 6.12], [1.76, 3.13, 7.78], [0.49, 9.75, 3.76]], "Si": [[6.19, 4.78, 6.06], [4.2, 10.05, 8.48], [7.79, 5.97, 0.69], [0.24, 8.22, 4.72], [8.85, 0.95, 9.23], [2.44, 7.43, 1.14], [0.6, 0.61, 5.35], [9.07, 0.13, 2.77], [0.43, 6.59, 9.41], [5.32, 2.15, 6.4], [1.72, 4.58, 0.99], [0.38, 3.54, 8.7], [1.61, 9.54, 9.29], [3.28, 7.83, 3.82], [2.78, 2.69, 5.02], [0.96, 1.68, 0.87], [7.75, 7.4, 5.65], [3.79, 10.07, 1.44], [5.82, 1.53, 9.61], [9.37, 4.02, 5.02], [9.55, 8.54, 7.57], [4.15, 7.02, 6.76], [7.1, 2.98, 1.13], [5.24, 9.15, 5.93], [5.74, 4.95, 8.59], [7.11, 5.5, 3.47], [2.03, 5.72, 5.25], [8.0, 2.93, 7.25], [3.13, 4.18, 7.56], [4.0, 5.11, 2.7]]}}, "density": {"method": "It's an input.", "g_per_cm3": 2.85}, "pressure": {"method": "The static pressure at that density, in r²SCAN+rVV10 by our DFT code.", "known_error": "It was within 1.5 GPa of VASP's in 19 films. It depends on the quench, and isn't a prediction of a deposited film's stress.", "gpa": -5.7}, "thermal_conductivity": {"method": "Calculated by the harmonic theory of Allen and Feldman, in r²SCAN+rVV10 without spin, by our plane-wave PAW DFT code. That relaxed the cell's atoms again at its volume, to 0.003 eV/Å, and found its force constants by perturbation theory, at 500 eV and the k-point (¼, ¼, ¼). They were interpolated to 4×4×4 wavevectors, with the long-ranged forces of the Born charges. A mode's diffusivity sums its couplings to the others by the heat flux, and we gave that sum's delta function a Gaussian's standard deviation of 2 meV, which is four spacings of the lower half of the modes. The modes have Bose–Einstein statistics, and the structure is frozen at every temperature. Anharmonicity, the long free paths of sound waves, any electrons' heat and a film's interfaces are left out.", "known_error": "It failed its check, and can read far too low. For 17 films of silicon nitride, silicon and carbon at room temperature, it gave a median 0.7 of the measured value, and 0.4 to 1.0 for eight in ten. It told them apart no better than one constant does. Hydrogenated silicon came out at a third of the measured value, and a bulk diamond-like carbon at under a tenth. Three carbon films read 0.8 to 1.5 at room temperature, and 0.4 to 0.9 at 100 K.", "cautions": ["Some of these results are doubtful; see the notes after them."], "at_300_k_w_per_m_k": 1.42, "along_x_y_and_z_at_300_k_w_per_m_k": [1.28, 1.45, 1.51], "by_temperature_w_per_m_k": {"100 K": 0.474, "150 K": 0.796, "200 K": 1.06, "250 K": 1.26, "300 K": 1.42, "400 K": 1.63, "500 K": 1.76, "600 K": 1.85}, "notes_on_the_results": {"cautions": ["In this cell, the Bragg reflections are near or over our limit for a glass, so there may be some crystalline order.", "In this cell, halving or doubling the Gaussian changes the value at 100 K by 18%."]}}, "dielectric_response": {"method": "Perturbation theory in r²SCAN+rVV10 by our DFT code, on a shifted 2×2×2 mesh, with the ions' part from the harmonic modes at Γ. One soft mode can dominate that part in a cell.", "known_error": "These weren't checked against measurements, and defect levels in a quenched cell's gap can inflate them. In 16 cells the electronic constant was a median 7% above that of a method in VASP, and the static one 11%.", "electronic_dielectric_constant": 4.26, "static_dielectric_constant": 9.04, "mean_born_charges_e": {"B": 2.16, "N": -2.43, "Si": 3.38}}, "run_times": ["r²SCAN+rVV10 relaxation, perturbation theory with a field and Allen–Feldman sums in our DFT code (100 atoms): 583 s on 16 vCPUs (AMD EPYC)."]}